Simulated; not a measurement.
{"formula": "Fe6NiIr", "space_group": "P4/mmm", "property": "orbital make-up of the electronic states", "method": {"name": "r²SCAN, with Löwdin's projections of the states", "program": "our DFT code", "known_error": "In our tests on 61 crystals, our DFT code and VASP agreed within 0.05 eV on a centre and 1 point on a share nine times in ten, but another choice of orbitals often changes a share by 10 to 60% of itself, and typically moves a centre by 0.1 eV, or by 0.3 for an early metal's d and 0.7 for a metal's p."}, "notes": ["Our DFT code projects the states on free atoms' orbitals, made orthogonal by Löwdin's method, and our own script averages over energy, so counts and shares are approximate.", "A shell's centre is the mean energy of the middle 80% of its filled states, over all its element's atoms, and its marks are the means around their 10% and 90% points. Its count includes its share of the bonds, so a formally empty shell has one too.", "Energies are from the Fermi level, and states are counted down to −12 eV. A shell may have gaps between its marks, so its centre is a mean and needn't be a level. Weight in a distant band can pull a mark far out, and the centre too.", "Densities of states are of both spins, and are converged to about 5%, except beside narrow peaks and in dips. Those at the Fermi level are averaged over about 0.1 eV, so beside a steep edge they take in its tail.", "The rest of the states lies in shells that aren't named, such as most elements' outer s, or in no orbital, as between the atoms. Most metals' empty p shells aren't projected on, so their neighbours' counts and shares take in part of that weight.", "These states are calculated without spin–orbit coupling, which would split Ir 5d.", "The remaining notes are on the crystal's structure and ground state.", "r²SCAN puts the magnetic metals Cr, Fe and Co too low in energy beside many of their compounds, so one that has been made can seem unstable, most of all where that element is among its competing phases.", "The magnetic orders were compared without spin–orbit coupling, which is strong on Ir, and can change which is lowest.", "r²SCAN can give a metal moments that are too large, or that the real one lacks, and can choose the wrong order."], "values": {"filled_shells": {"Fe 3d": {"electrons_per_atom": 6.7, "centre_eV": -2.88, "lower_mark_eV": -5.1, "upper_mark_eV": -0.9}, "Ni 3d": {"electrons_per_atom": 8.7, "centre_eV": -3.16, "lower_mark_eV": -4.8, "upper_mark_eV": -1.9}, "Ir 5d": {"electrons_per_atom": 8.1, "centre_eV": -3.56, "lower_mark_eV": -5.7, "upper_mark_eV": -1.1}}, "states_at_the_fermi_level_per_eV_per_atom": 0.41, "mean_states_per_eV_per_atom_in_ranges_from_the_fermi_level": {"−1.5 to 0 eV": 0.99, "−0.3 to 0 eV": 0.39, "0 to 0.3 eV": 0.57, "0 to 1.5 eV": 0.81}, "shares_at_the_fermi_level_percent": {"Fe 3d": 55, "Ni 3d": 18, "Ir 5d": 8, "the rest": 19}, "states_at_the_fermi_level_per_eV_per_atom_of_its_element": {"Fe 3d": 0.3, "Ni 3d": 0.6, "Ir 5d": 0.25}}, "structure": {"cell": {"a": 4.099, "c": 5.794}, "sites": [["Fe", "1a", 0, 0, 0], ["Fe", "1d", 0.5, 0.5, 0.5], ["Fe", "4i", 0, 0.5, 0.2564], ["Ni", "1b", 0, 0, 0.5], ["Ir", "1c", 0.5, 0.5, 0]], "relaxed_in": "r²SCAN", "starting_structure": "a calculated one from the Open Quantum Materials Database"}, "ground_state": {"method": "r²SCAN", "program": "our DFT code", "energy_above_hull_meV_per_atom": 22, "magnetic_order": "ferromagnetic"}, "notes_on_the_results": {"notes": ["Within 1.5 eV of the Fermi level the density of states, per eV and atom and averaged over about 0.1 eV, is highest (1.98) at −1.05 eV. Within 1.5 eV of the Fermi level it is lowest (0.37) at −0.05 eV."]}, "run_times": {"this_property": ["Our DFT code, r²SCAN single point with density of states (8 atoms, 486 k-points, 3,072-point k-mesh for the density of states, spin-polarised): 35 s on 16 vCPUs (AMD EPYC)."]}}